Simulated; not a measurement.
{"formula": "RhInBi", "space_group": "F-43m", "property": "relaxed structure and formation energy", "method": {"name": "r²SCAN", "program": "dft", "known_error": "On compounds other than oxides and halides in our tests, it missed measured formation enthalpies by 0.06 eV per atom and volumes by 1.6% on average. Its competing phases and elements may have used any of our builds. Put on one zero, their energies agreed within 0.13 meV per atom in nine of ten, but about one magnetic run in fifty ended in another state."}, "notes": ["A learned potential took the relaxation's first steps, and DFT finished it. No distortion of lower symmetry was looked for, except any that an order of spins or orbitals brings, so the crystal may be unstable against one.", "The values with spin–orbit coupling rest on a further run, with no atom moved. All the others leave it out. In our tests on four compounds of Pb, formation energies lay 0.12 eV per atom below measured enthalpies on average without the coupling, and 0.03 below with it.", "The hull is built from a list of measured and predicted phases of these elements, in the same method. Most of those were relaxed by a learned potential and then loosely by DFT, which in a few left the potential's cell as it was.", "In our tests the cohesive energies of 22 transition metals missed by 0.4 eV per atom on average, and a compound carries its elements' errors in proportion.", "Without spin–orbit coupling, which lowers free atoms of Tl, Pb, Bi and Po, the cohesive energy is too high.", "The states at the Fermi level are averaged over about 0.1 eV.", "The formation energy is relative to fcc Rh, tetragonal In and rhombohedral Bi.", "Our list of phases has no other structure of this formula, so none was compared."], "structure": {"cell": {"a": 6.491}, "sites": [["Rh", "4a", 0, 0, 0], ["In", "4c", 0.25, 0.25, 0.25], ["Bi", "4d", 0.75, 0.75, 0.75]], "relaxed_in": "r²SCAN", "before_relaxation": {"source": "a calculated one from the Alexandria database", "space_group": "F-43m", "cell": {"a": 6.556}, "sites": [["Rh", "4a", 0, 0, 0], ["In", "4c", 0.25, 0.25, 0.25], ["Bi", "4d", 0.75, 0.75, 0.75]]}}, "values": {"formation_energy_eV_per_atom": -0.27, "energy_above_hull_meV_per_atom": 82, "cohesive_energy_eV_per_atom": 3.64, "band_gap_eV": 0.0, "states_at_fermi_level_per_eV_per_atom": 0.41, "unenhanced_sommerfeld_coefficient_mJ_per_K2_per_mol_of_atoms": 0.97, "density_g_per_cm3": 10.36, "volume_Å3_per_atom": 22.79, "magnetic_order": "none", "formation_energy_with_spin_orbit_eV_per_atom": -0.23, "band_gap_with_spin_orbit_eV": 0.0, "states_at_fermi_level_with_spin_orbit_per_eV_per_atom": 0.4, "dimensions_of_bonding": 3, "is_polar": false, "nearest_neighbours_Å": {"Rh–Bi": 2.81, "Rh–In": 2.81}, "neighbours": {"Rh": "4 In at 2.81 Å and 4 Bi at 2.81 Å", "In": "4 Rh at 2.81 Å and 6 Bi at 3.25 Å", "Bi": "4 Rh at 2.81 Å and 6 In at 3.25 Å"}, "lowest_mixture_of_other_formulas": [{"formula": "Rh5In6", "space_group": "P-3m1", "share_of_atoms": 0.611, "formation_energy_eV_per_atom": -0.512, "structure_is_from": "our own calculations"}, {"formula": "RhBi3", "space_group": "Im-3", "share_of_atoms": 0.222, "formation_energy_eV_per_atom": -0.176, "structure_is_by_analogy": true}, {"formula": "Bi", "share_of_atoms": 0.167}], "energy_above_that_mixture_meV_per_atom": 82}, "notes_on_the_results": {"notes": ["No lower state came from starting with parallel spins."]}, "run_times": {"relaxation_and_ground_state": ["The learned potential PET-MAD, first guess at the structure, which DFT may not use (3 atoms): 12 s on 4 vCPUs (Intel Xeon).", "r²SCAN single point, 4 runs (3 atoms): from 5 s (8×8×8 k-mesh, light settings) to 7 s (8×8×8 k-mesh, spin-polarised, light settings) on 4 vCPUs (AMD EPYC), summing to 24 s.", "r²SCAN relaxation, 2 runs (3 atoms, 4 steps): 7 s (8×8×8 k-mesh) and 15 s (15×15×15 k-mesh) on 4 vCPUs (AMD EPYC).", "r²SCAN single point with band energies (3 atoms, 9×9×9 k-mesh, bands at 108 k-points): 9 s on 4 vCPUs (AMD EPYC).", "r²SCAN single point with density of states (3 atoms, 2,000 k-points): 11 s on 4 vCPUs (AMD EPYC).", "r²SCAN+SOC single point with density of states (3 atoms, 2,000 k-points): 10 s on 16 vCPUs (AMD EPYC).", "Together these used 7.9 vCPU-minutes."]}}